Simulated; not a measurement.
{"formula": "Gd6IrO12", "space_group": "R-3", "property": "surface energy and band edges", "of": {"face": "(1 0 -1 1)", "termination": "O, with O at 0.18 Å and Gd at 0.30 Å beneath it as cut"}, "method": {"name": "r²SCAN on a slab", "program": "dft", "known_error": "Magnets with a gap are untested, and on ten faces of other crystals ionisation energies were on average 0.8 eV too low in r²SCAN and 0.4 eV off in HSE06, and up to 1.7 and 1.1 too low."}, "notes": ["The slab was started in the crystal's magnetic order, and no other was tried at the face.", "The band edges are the crystal's own, and leave out the face's states in the gap.", "The moments are sizes, for each element's outermost atoms, however deep those lie. Each is within a sphere whose radius is about 0.4 of its atom's shortest bond, so a change in that bond at the face changes the value by that alone.", "The cut breaks 19.0 Gd–O (2.30 to 2.42 Å) bonds per nm², for the two new faces together.", "The slab's atoms weren't shaken in DFT, so any distortion that orders the orbitals at the face may have been missed. In our tests with a U on six faces whose ions have a choice of orbitals, shaking lowered two surface energies, by 12 and 23%.", "The slab is bare and stoichiometric. A learned potential (PET-OMat, with Tb for Gd) chose its cut and starting positions, from which r²SCAN relaxed it, with its middle held. A reconstruction may have been missed.", "The remaining notes are on the crystal's structure and ground state.", "With spin–orbit coupling a gap in r²SCAN is usually too narrow, so it needn't be nearer the real one than the gap without.", "The magnetic orders were compared without spin–orbit coupling, which is strong on Ir, and can change which is lowest.", "r²SCAN can choose the wrong magnetic order, or give one to a crystal that really has none."], "caution": "The crystal's structure or ground state is in some doubt; see the notes after the results.", "structure": {"cell": {"a": 9.893, "c": 9.455}, "sites": [["Gd", "18f", 0.0447, 0.2558, 0.6452], ["Ir", "3a", 0, 0, 0], ["O", "18f", 0.0345, 0.2247, 0.4019], ["O", "18f", 0.0418, 0.1839, 0.8904]], "relaxed_in": "r²SCAN", "starting_structure": "a guess, made by putting other elements into another crystal's structure, and relaxing or resizing it with learned potentials", "slab": {"atoms": 114, "thickness_A": 19.0, "surface_cell": {"a": 8.51, "b": 9.89, "gamma": 90.0}}}, "values": {"surface_energy_J_per_m2": 1.43, "ionisation_energy_eV": 5.81, "electron_affinity_eV": 4.79, "gap_at_face_eV": 0.51, "filled_surface_states_above_valence_top_eV": 0.51, "tensile_surface_stress_averaged_over_directions_N_per_m": -0.8, "outer_atoms_move_out_from_slab_middle_A": {"O": -0.14}, "moment_within_spheres_of_topmost_atoms_μB": {"Gd": 6.74, "Ir": 1.14}, "their_moment_within_spheres_in_the_crystal_μB": {"Gd": 6.83, "Ir": 1.21}}, "ground_state": {"method": "r²SCAN", "program": "dft", "energy_above_hull_meV_per_atom": 0, "magnetic_order": "antiferromagnetic"}, "notes_on_the_results": {"notes": ["A calculation of the band edges in HSE06 failed.", "The values leave out spin–orbit coupling, which takes the crystal's gap from 1.02 to 0.85 eV, and can move both band edges.", "The remaining notes are on the crystal's structure and ground state.", "The ground state's band edges weren't searched for again with spin–orbit coupling, so its gap with that may be too wide.", "Without a U, the gap in r²SCAN of a compound with moments on an open d shell can be several times too narrow."]}, "run_times": {"this_property": ["The learned potential PET-OMat, first guess at the structure, which DFT may not use (38 atoms): 10 s on 4 vCPUs (Intel Xeon).", "The learned potential PET-OMat, screening and relaxations of candidate slabs, 5 runs: from 8 s (at most 96 atoms) to 15 min (at most 192 atoms, 10 faces) on 16 vCPUs, summing to 20 min.", "r²SCAN relaxation in a fixed cell, 6 runs (spin-polarised, cell with vacuum): from 84 s (76 atoms, 4 k-points, 7 steps) to 8.0 min (190 atoms, 6 k-points, 5 steps) on 16 vCPUs (AMD EPYC), summing to 25 min.", "r²SCAN single point, 12 runs (spin-polarised): from 17 s (38 atoms, 54 k-points) to 10 min (190 atoms, 12 k-points, cell with vacuum) on 16 vCPUs (AMD EPYC), summing to 30 min.", "r²SCAN single point with band energies, 4 runs (spin-polarised): from 13 s (38 atoms, 3×3×3 k-mesh, bands at 1 k-point) to 17 min (190 atoms, 12 k-points, bands at 17 k-points, cell with vacuum) on 16 vCPUs (AMD EPYC), summing to 27 min.", "HSE06 single point with band energies (38 atoms, 3×3×3 k-mesh, bands at 3 k-points, spin-polarised): 87 s on 32 vCPUs (AMD EPYC).", "HSE06 single point, unfinished, 2 runs (76 atoms, 4 k-points, spin-polarised, cell with vacuum): 6.3 h each on 32 vCPUs.", "HSE06 single point, out of memory (114 atoms, 4 k-points, spin-polarised, cell with vacuum): 70 s on 16 vCPUs (AMD EPYC).", "Together these used 428 vCPU-hours.", "These runs were for 3 cuts of its faces together."]}}